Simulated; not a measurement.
{"formula": "Sr2CrReO6", "space_group": "Fm-3m", "property": "magnetocrystalline anisotropy and orbital moments", "method": {"name": "r²SCAN with spin–orbit coupling, by second variation with a local stand-in for r²SCAN's exchange–correlation kernel in the spins' response", "program": "dft", "known_error": "On 20 ferromagnetic metals in our tests, given their measured structures and orders, it had the measured easy direction for 15 and the anisotropy constant within a factor of two for 10, but another order can reverse its sign."}, "notes": ["The finest k-mesh has 343 points, with 76 empty bands and a smearing of 0.1 eV.", "In the calculated order, spins are opposed in all of the Cr–Re pairs at 3.91 Å and in none of the Cr–Cr pairs at 5.53 Å. The real crystal's pattern can be another.", "The remaining notes are on the crystal's structure and ground state.", "The magnetic orders were compared without spin–orbit coupling, which is strong on Re, and can change which is lowest.", "r²SCAN+U can choose the wrong magnetic order, or give one to a crystal that really has none."], "caution": "The crystal's structure or ground state is in some doubt; see the notes after the results.", "values": {"anisotropy_constant_MJ_per_m3": null}, "structure": {"cell": {"a": 7.818}, "sites": [["Sr", "8c", 0.25, 0.25, 0.25], ["Cr", "4a", 0, 0, 0], ["Re", "4b", 0.5, 0.5, 0.5], ["O", "24e", 0.2508, 0, 0]], "relaxed_in": "r²SCAN+U (U = 1 eV on Cr)", "starting_structure": "a calculated one from the Materials Cloud three-dimensional crystals database, as copied in the data set Massive Atomic Diversity"}, "ground_state": {"method": "r²SCAN+U", "program": "dft", "energy_above_hull_meV_per_atom": 0, "magnetic_order": "ferrimagnetic"}, "notes_on_the_results": {"notes": ["None of the figures below is given as a value, since it is an oxide or a halide that comes out as a metal, which is often false and then spoils the anisotropy.", "Spin–orbit coupling is added to the collinear state by second variation. In r²SCAN the spin moments within atomic spheres are Cr 2.20, Re −0.83 μB. This calculation leaves out the U, so its moments and gap differ from the ground state's. The net spin moment gives μ₀M = 0.10 T.", "Orbital moments within atomic spheres, in second variation, with the spins along a, and positive where parallel to the atom's spin: Cr −0.019; Re −0.255; O −0.003 μB.", "The remaining notes are on the crystal's structure and ground state.", "The crystal comes out as a metal with its U, which suits insulators: a U favours moments, and an order of charges or orbitals that would open a gap can be missed."]}, "run_times": {"this_property": ["r²SCAN single point with force-theorem magnetic anisotropy (10 atoms, 7×7×7 k-mesh, spin-polarised): 32 s on 4 vCPUs (AMD EPYC)."]}}